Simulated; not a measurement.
{"formula": "TlIn2Br2Cl", "space_group": "I4/mmm", "property": "Bader charges", "method": {"name": "r²SCAN+rVV10, with Bader's analysis of the density", "program": "our DFT code", "known_error": "In our tests on over 100 crystals, our DFT code's and VASP's mean charges of an element differed by 0.01 e in the median, and by about 0.3 e at most, in perchlorates, where our DFT code's match a calculation with all the electrons."}, "notes": ["A Bader charge is not an oxidation state: in a salt it's usually smaller, and in an alloy it also counts how the atoms share the space.", "Our own script averages the atoms' charges, and gives any maximum of the density on a bond between two like atoms of a non-metal or metalloid to those atoms.", "The values leave out spin–orbit coupling.", "The remaining notes are on the crystal's structure and ground state.", "Without spin–orbit coupling, the gap in r²SCAN+rVV10 of a halide of Tl or Pb is typically about 10% too narrow.", "With spin–orbit coupling a gap in r²SCAN+rVV10 is usually too narrow, so it needn't be nearer the real one than the gap without."], "values": {"mean_charges_e": {"Tl": 0.71, "In": 0.73, "Br": -0.71, "Cl": -0.75}, "mean_basin_volumes_Å3": {"Tl": 33.2, "In": 30.8, "Br": 38.2, "Cl": 33.5}}, "structure": {"cell": {"a": 4.586, "c": 19.461}, "sites": [["Tl", "2a", 0, 0, 0], ["In", "4e", 0, 0, 0.3377], ["Br", "4e", 0, 0, 0.1701], ["Cl", "2b", 0, 0, 0.5]], "relaxed_in": "r²SCAN+rVV10", "starting_structure": "a calculated one from the Alexandria database"}, "ground_state": {"method": "r²SCAN+rVV10", "program": "our DFT code", "energy_above_hull_meV_per_atom": 75, "magnetic_order": "none"}, "run_times": {"this_property": ["Our DFT code, r²SCAN+rVV10 single point with Bader charges (6 atoms, 243 k-points): 19 s on 4 vCPUs (Intel Xeon)."]}}